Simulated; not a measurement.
{"formula": "Ag2In8Sn", "space_group": "P-1", "property": "Mössbauer parameters", "of": {"nucleus": "119Sn"}, "method": {"name": "r²SCAN", "program": "dft", "known_error": "In our tests its isomer shifts missed 27 measured ones by 0.12 mm/s on average, and its splittings were typically a quarter off, and too large for tin(II)."}, "notes": ["The parameters are for atoms at rest. Velocities are for the γ ray of 23.87 keV. The splitting has the sign of eQVzz, for the excited level's tabulated quadrupole moment Q of −132 mb (Stone, IAEA, INDC(NDS)-0833, 2021).", "The isomer shift is against CaSnO₃ or SnO₂, from the density at the nucleus by a straight line that is fitted to the measured shifts of 27 sites. How well it ranks similar crystals hasn't been tested.", "Spin–orbit coupling is left out, which can move the gradients at and beside In and Sn. In our tests it moved some heavy elements' by next to nothing, and Bi's in Bi₂Se₃ by over half.", "The remaining notes are on the crystal's structure and ground state.", "r²SCAN puts grey tin, the reference for Sn, about 0.1 eV per atom too far below white tin, the metal (against the real difference in Mehl et al., arXiv:2010.07168). So a metal's formation energy can be about 0.1 eV too high for each Sn atom, as our fit to measured intermetallics also finds, with a wide scatter. That changes its energy above the hull only where elemental Sn is a competing phase."], "caution": "The crystal's structure or ground state is in some doubt; see the notes after the results.", "structure": {"cell": {"a": 3.296, "b": 6.861, "c": 12.535, "alpha": 80.21, "beta": 81.46, "gamma": 89.04}, "sites": [["Ag", "2i", 0.3525, 0.4044, 0.3282], ["In", "2i", 0.1349, 0.9409, 0.6803], ["In", "2i", 0.091, 0.2943, 0.7928], ["In", "2i", 0.2619, 0.7112, 0.4692], ["In", "2i", 0.4532, 0.3336, 0.0982], ["Sn", "1a", 0, 0, 0]], "relaxed_in": "r²SCAN", "starting_structure": "a calculated one from the Alexandria database"}, "values": {"sites": {"Sn": {"isomer_shift_mm_per_s": 2.59, "quadrupole_splitting_mm_per_s": 0.72, "Vzz_1e21_V_per_m2": -8.48, "asymmetry": 0.33, "Vzz_axis": "at 22° to its shortest bond (to In)"}}}, "ground_state": {"method": "r²SCAN", "program": "dft", "energy_above_hull_meV_per_atom": 50, "magnetic_order": "none"}, "notes_on_the_results": {"notes": ["At Sn, a coarser mesh of k-points changes the quadrupole splitting by 0.05 mm/s.", "By Löwdin's projections, Sn's valence shell holds 1.49 s and 2.41 p electrons, of which the p orbital along the axis of Vzz holds 0.86 electrons, and the two across it 0.78 each on average. These counts move charge from anions to cations, so they compare only between sites with like neighbours, and to about 0.03 electron. In our tests an imbalance of under 0.2 electron followed the gradient poorly. In a few test crystals an s electron was worth about +3.6 mm/s of shift, and a p electron −0.4.", "The remaining notes are on the crystal's structure and ground state.", "The crystal's relaxation moved far from the starting structure."]}, "run_times": {"this_property": ["r²SCAN single point with electric field gradients, 2 runs (11 atoms): 24 s (360 k-points) and 32 s (784 k-points) on 16 vCPUs (AMD EPYC).", "r²SCAN single point (11 atoms, 360 k-points): 41 s on 16 vCPUs (Intel Xeon).", "Together these used 26 vCPU-minutes."]}}